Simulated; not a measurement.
{"formula": "Ga4As3P", "space_group": "P-43m", "property": "large polarons", "method": {"name": "r²SCAN, by Fröhlich's model and Feynman's solution of it, from the band masses, the Born charges and the vibrations at Γ", "program": "dft", "known_error": "In our tests on six simple semiconductors and halides, the electrons' coupling lay within 20% of the value that follows from measurements in five (listed by Devreese, arXiv:cond-mat/0004497) and was half of it in CuCl (whose measured phonon we took from memory), and holes, edges of d or f bands and compounds of Pb, Bi or Po weren't tested."}, "notes": ["Spin–orbit coupling is left out. Where the edge is made of the p, d or f levels of As, it can change a mass severalfold, and the other values change with the mass.", "Masses are in electron masses, at the polar phonons' energy from each band edge, and α is the Fröhlich coupling. The model leaves out short-range forces, which can trap a carrier whatever its α.", "The remaining notes are on the crystal's structure and ground state.", "The gap in r²SCAN is typically 20 to 30% too narrow, by our tests."], "caution": "Some of these results are doubtful; see the notes after them.", "structure": {"cell": {"a": 5.611}, "sites": [["Ga", "4e", 0.2457, 0.2457, 0.2457], ["As", "3c", 0, 0.5, 0.5], ["P", "1a", 0, 0, 0]], "relaxed_in": "r²SCAN", "starting_structure": "an ordered model of a disordered alloy, made by putting other elements into a structure from the Materials Project or the Crystallography Open Database and relaxing it with the learned potential PET-OMat"}, "values": {"electron_frohlich_coupling": 0.071, "electron_polaron_binding_meV": 2.8, "electron_polaron_mass_m_e": 0.073, "hole_frohlich_coupling": 0.164, "hole_polaron_binding_meV": 6.4, "hole_polaron_mass_m_e": 0.41, "mean_longitudinal_polar_phonon_meV": 39}, "ground_state": {"method": "r²SCAN", "program": "dft", "energy_above_hull_meV_per_atom": 5, "magnetic_order": "none"}, "notes_on_the_results": {"notes": ["ε∞ is 10.92 and ε₀ is 12.9, and 1/ε∞ − 1/ε₀, as a mean over directions, is 0.0141. The longitudinal polar modes that screen most lie between 34 and 44 meV.", "Electrons, at Γ: the conductivity mass is 0.073, and α uses ⟨√m⟩² = 0.073. Summed over the polar modes, α is 0.07, and with a mean phonon of 39 meV the length √(ħ/2mω) is 36.7 Å. The polaron is bound by 2.8 meV, and its mass is 0.073.", "Holes, at Γ: the conductivity mass is 0.40, and α uses ⟨√m⟩² = 0.39, over 3 bands. Summed over the polar modes, α is 0.16, and with a mean phonon of 39 meV the length √(ħ/2mω) is 15.9 Å. The polaron is bound by 6.4 meV, and its mass is 0.41. With the band's anisotropy, the coupling is taken to add to the polaron's mass as α = 0.18 would in a round band. By direction and band, the masses run from about 0.057 to 1.9 or more, so one mass stands for them only roughly.", "With so narrow a calculated gap, ε∞ and a light band's mass can be far off, and the polarons' values with them."]}, "run_times": {"this_property": ["r²SCAN DFPT Γ-point phonons, permittivity and Born charges with their ground state (8 atoms, 128 k-points, 432-point k-mesh for the density and further k-points of its own for the field's response): 66 s on 16 vCPUs (AMD EPYC).", "r²SCAN single point with band energies, 2 runs (8 atoms, 54 k-points): 6 s (bands at 2 k-points) and 15 s (bands at 49 k-points) on 4 vCPUs (AMD EPYC).", "Together these used 19 vCPU-minutes."]}}